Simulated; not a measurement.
{"material": "amorphous Al₆₅Si₃₅ oxynitride with 34% N", "family": "silicate, aluminate and oxynitride glasses", "design": {"Al": 65, "Mg": 0, "Sr": 0, "La": 0, "Y": 0, "Sc": 0, "Ta": 0, "Ti": 0, "nitrogen": 34}, "nominal_atomic_percent": {"Al": 26.73, "Si": 14.39, "O": 38.86, "N": 20.02}, "method": "A learned potential (a NEP fitted to r²SCAN) cooled 16 melts of about 400 atoms from 3652 K at 7 K/ps in LAMMPS. Anions were kept from pairing in the melts, and any percentage of N in the name is of the anions. The densities and neighbours are the potential's, at 300 K, over the 16 that stayed amorphous. The mean coordination counts the anions around a cation, which lie within 2.4 Å of Al and 2.1 Å of Si, or 0.1 Å more for nitrogen. The neighbours are counted in the same way. The rest are means over small cells, which the potential quenched faster. r²SCAN in the DFT code relaxed the atoms without spin, in a cell whose volume the potential had set, and HSE06 was run on the result. A gap lies between a cell's highest filled and lowest empty levels at Γ, so tail and defect states count. The formation energy is from the elements' crystals and O₂ and N₂ molecules, with no correction. The quench is many orders of magnitude faster than any real melt's, and the glass has no hydrogen or pores, so a deposited film may be denser or lighter. This composition may crystallise, unmix or lose nitrogen when it is really melted.", "check_against_measurements": {"summary": "This method's density was compared with 56 measurements on bulk silicate, aluminate and oxynitride glasses, of which 23 were new after the potential's last refit. It was 4% low on average and 11% low at worst, in the only glass with Ta, and a change between two glasses was off by 3.7% (root mean square). Only one glass had Ti, and every one with nitrogen also had Mg, Sr, Sc, Y or La. The number density is the same quantity over the known mean mass, so it has the same errors. No deposited film was compared, and nor was any gap, formation energy or coordination number.", "properties": {"density": {"bar": "met", "least_change_taken_as_resolved": "8%"}, "number density": {"bar": "met", "least_change_taken_as_resolved": "8%"}}}, "density_g_per_cm3": {"mean": 2.878, "standard_error": 0.011}, "atoms_per_nm3": {"mean": 85.468, "standard_error": 0.337}, "mean_coordination": {"mean": 4.199, "standard_error": 0.012}, "formation_energy_ev_per_atom": {"mean": -2.351, "standard_error": 0.011}, "r2scan_gap_ev": {"mean": 3.405, "standard_error": 0.148}, "hse06_gap_ev": {"mean": 4.308, "standard_error": 0.146}, "each_glass_density_g_per_cm3": [2.88, 2.942, 2.834, 2.818, 2.91, 2.864, 2.873, 2.848, 2.956, 2.87, 2.842, 2.963, 2.829, 2.906, 2.852, 2.856], "neighbours": {"Al": {"O": {"number": 2.95, "distance_angstrom": 1.835}, "N": {"number": 1.354, "distance_angstrom": 1.902}}, "Si": {"O": {"number": 1.919, "distance_angstrom": 1.663}, "N": {"number": 2.086, "distance_angstrom": 1.726}}}, "small_cells": {"asked": 6, "relaxed": 6, "with_hse06": 6, "whose_relaxation_ended_early": 0, "with_crystalline_order": 0}, "run_times": ["a learned potential's quench at 7 K/ps in LAMMPS, 4 melts to a run, 4 runs (399 to 401 atoms): 4,888 to 5,577 s each on 4 vCPUs (AMD EPYC).", "a learned potential's quench of 6 small cells in LAMMPS (80 atoms): 223 s on 4 vCPUs (AMD EPYC).", "r²SCAN relaxation, 6 runs (78 to 80 atoms): 19 to 36 s each on 16 vCPUs (Intel Xeon).", "r²SCAN single point, 6 runs (78 to 80 atoms): 6 to 12 s each on 16 vCPUs (Intel Xeon).", "HSE06 single point, 6 runs (78 to 80 atoms): 18 to 28 s each on 16 vCPUs (Intel Xeon)."]}